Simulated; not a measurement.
{"formula": "K3Ce3HfSe8", "space_group": "R-3m", "property": "orbital make-up of the electronic states", "method": {"name": "r²SCAN+rVV10, with Löwdin's projections of the states", "program": "our DFT code", "known_error": "In our tests on 61 crystals, our DFT code and VASP agreed within 0.05 eV on a centre and 1 point on a share nine times in ten, but another choice of orbitals often changes a share by 10 to 60% of itself, and typically moves a centre by 0.1 eV, or by 0.3 for an early metal's d and 0.7 for a metal's p."}, "notes": ["Our DFT code projects the states on free atoms' orbitals, made orthogonal by Löwdin's method, and our own script averages over energy, so counts and shares are approximate.", "A shell's centre is the mean energy of the middle 80% of its filled states, over all its element's atoms, and its marks are the means around their 10% and 90% points. Its count includes its share of the bonds, so a formally empty shell has one too.", "Energies are from the valence-band top, and states are counted down to −12 eV, or −17 for K 3p, Ce 5d, Hf 5d and Se 4p. A shell may have gaps between its marks, so its centre is a mean and needn't be a level. Weight in a distant band can pull a mark far out, and the centre too.", "The shares of the highest filled and the lowest empty state are means over any states that are degenerate with them. Those within 0.3 eV can differ, since a flatter band nearby can outweigh that state.", "The rest of the states lies in shells that aren't named, such as most elements' outer s, or in no orbital, as between the atoms. Most metals' empty p shells aren't projected on, so their neighbours' counts and shares take in part of that weight.", "The d shell of Ce is wide enough to take in part of the neighbours' states, so its weight in the filled states can be too high.", "These states are calculated without spin–orbit coupling, which would split Ce 4f, Hf 5d and Se 4p.", "The remaining notes are on the crystal's structure and ground state.", "r²SCAN leaves the 4f electron of trivalent Ce at the Fermi level, which can make an insulator a metal. A partly filled 4f shell has several states in r²SCAN, and a calculation can end in one that is up to 0.1 eV per atom above the lowest.", "Beside the open 4f shell of trivalent Ce, Eu or Yb, the gap in r²SCAN+rVV10 usually opens at the 4f levels, and was 4 to 8 times too narrow in our tests on five oxides.", "r²SCAN+rVV10 can choose the wrong magnetic order, or give one to a crystal that really has none."], "caution": "The crystal's structure or ground state is in some doubt; see the notes after the results.", "structure": {"cell": {"a": 8.49, "c": 22.971}, "sites": [["K", "9d", 0.5, 0, 0.5], ["Ce", "9e", 0.5, 0, 0], ["Hf", "3a", 0, 0, 0], ["Se", "6c", 0, 0, 0.2615], ["Se", "18h", 0.1526, 0.8474, 0.0666]], "relaxed_in": "r²SCAN+rVV10", "starting_structure": "a calculated one from the Alexandria database"}, "values": {"filled_shells": {"K 3p": {"electrons_per_atom": 6.0, "centre_eV": -14.37, "lower_mark_eV": -14.5, "upper_mark_eV": -14.2}, "Ce 5d": {"electrons_per_atom": 1.7, "centre_eV": null, "lower_mark_eV": null, "upper_mark_eV": -2.3}, "Ce 4f": {"electrons_per_atom": 1.2, "centre_eV": -0.26, "lower_mark_eV": -2.1, "upper_mark_eV": 0.0}, "Hf 5d": {"electrons_per_atom": 2.5, "centre_eV": null, "lower_mark_eV": null, "upper_mark_eV": -2.8}, "Se 4p": {"electrons_per_atom": 4.8, "centre_eV": -2.81, "lower_mark_eV": -3.9, "upper_mark_eV": -1.8}}, "shares_within_0.3_eV_of_the_valence_band_top_percent": {"Ce 4f": 99}, "shares_within_0.3_eV_of_the_conduction_band_bottom_percent": {"Ce 4f": 58, "Ce 5d": 19, "Hf 5d": 15, "Se 4p": 4, "the rest": 4}, "shares_of_the_highest_filled_state_percent": {"Ce 4f": 100}, "shares_of_the_lowest_empty_state_percent": {"Ce 5d": 55, "Hf 5d": 27, "Se 4p": 9, "the rest": 9}, "other_spins_edge_below_the_valence_band_top_eV": 1.44, "other_spins_edge_above_the_conduction_band_bottom_eV": 0.12, "top_and_bottom_have_opposite_spins": false}, "ground_state": {"method": "r²SCAN+rVV10", "program": "our DFT code", "energy_above_hull_meV_per_atom": 25, "magnetic_order": "ferromagnetic", "kind_of_order_is_decided_in_this_method": false}, "notes_on_the_results": {"notes": ["Part of Ce 5d lies far down, among the s bands, which pull its lower mark down to −11.9 eV, and can pull its centre too, which comes out at −3.91 eV, so neither is given as a value.", "Part of Hf 5d lies far down, among the s bands, which pull its lower mark down to −10.4 eV, and can pull its centre too, which comes out at −3.87 eV, so neither is given as a value.", "The highest energy at which K 3p holds most of the states is −14.30 eV, and the next band begins 0.55 eV above that.", "The remaining notes are on the crystal's structure and ground state.", "The magnetic order is undecided, since the lowest states are too close to rank with confidence.", "The gap depends on the order: in r²SCAN+rVV10 and on the same k-points, another state, with opposed spins and no net moment, has a gap that is 0.07 eV wider.", "The magnetic order is in doubt, since the runs that ranked the orders may have filled the orbitals differently."]}, "run_times": {"this_property": ["Our DFT code, r²SCAN+rVV10 single point with density of states (15 atoms, 4×4×4 k-mesh, 8×8×8 k-mesh for the density of states, spin-polarised): 9.2 min on 16 vCPUs (Intel Xeon)."]}}